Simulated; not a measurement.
{"formula": "Sr2GaBiAs", "space_group": "P2_1/m", "property": "band gap", "method": {"name": "HSE06, without phonons or spin–orbit coupling, but for the values that name the coupling", "program": "dft", "known_error": "In our tests HSE06 closed several narrow gaps, of up to 0.3 eV, and an optical one of 0.75 eV. A zero can also be false where the real crystal has a lower symmetry."}, "values": {"band_gap_eV": 0.0, "band_gap_with_spin_orbit_eV": 0.0}, "structure": {"cell": {"a": 7.464, "b": 4.524, "c": 9.85, "beta": 106.73}, "sites": [["Sr", "2e", 0.2227, 0.25, 0.4003], ["Sr", "2e", 0.2399, 0.25, 0.9866], ["Ga", "2e", 0.5076, 0.25, 0.7764], ["Bi", "2e", 0.7112, 0.25, 0.3105], ["As", "2e", 0.8371, 0.25, 0.8138]], "relaxed_in": "r²SCAN+rVV10", "starting_structure": "a calculated one from the Alexandria database"}, "ground_state": {"method": "r²SCAN+rVV10", "program": "dft", "energy_above_hull_meV_per_atom": 97, "band_gap_eV": 0.0, "band_gap_with_spin_orbit_eV": 0.0, "magnetic_order": "none"}, "notes_on_the_results": {"notes": ["When HSE06 is made self-consistent with spin–orbit coupling, there is still no gap."]}, "run_times": {"this_property": ["HSE06 single point with band energies (10 atoms, 50 k-points, bands at 9 k-points): 65 s on 16 vCPUs (Intel Xeon).", "r²SCAN+SOC single point with band energies (10 atoms, 96 k-points, with a search for the band edges over many further k-points): 23 s on 16 vCPUs (Intel Xeon).", "HSE06+SOC single point with band energies (10 atoms, 50 k-points, bands at 5 k-points): 1.9 min on 32 vCPUs (AMD EPYC).", "r²SCAN single point (10 atoms, 36 k-points): 11 s on 4 vCPUs (Intel Xeon).", "r²SCAN single point (10 atoms, 280 k-points): 17 s on 16 vCPUs (Intel Xeon).", "r²SCAN single point with band energies (10 atoms, 144 k-points, bands at 234 k-points): 20 s on 16 vCPUs (Intel Xeon).", "Together these used 93 vCPU-minutes."]}}